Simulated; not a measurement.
{"formula": "SrV2O6", "space_group": "C2/m", "property": "effective masses", "method": {"name": "r²SCAN without spin–orbit coupling or phonons, as the bare bands' conductivity masses, averaged over each edge's carriers at 300 K", "program": "The DFT code and BoltzTraP2 26.3.1"}, "notes": ["A carrier's mass is the harmonic mean over directions.", "The distance to the next band is the least at one k-point, among the states within 0.1 eV of the edge.", "Values are capped at 50 mₑ. A heavier mass is only rough, and the interpolation's noise can make it far too light.", "Coordinates of k are in the reciprocal axes of the conventional cell.", "The remaining notes are on the crystal's structure and ground state.", "In our tests on thirteen oxides of pentavalent V, the gap in r²SCAN was from 13% narrower than the measured one to 30% wider, and more often wider."], "caution": "Some of these results are doubtful; see the notes after them.", "values": {"electron_mass_mₑ": 12, "electron_masses_by_direction_mₑ": {"along b": 5.8, "at 22° from the normal to the ab plane": 18, "at 8° from [10−1]": "over 50"}, "electron_density_of_states_mass_mₑ": 18, "effective_density_of_conduction_states_at_300_K_per_cm3": 2e+21, "conduction_bottom_at": "zone-boundary point k = (0.5, 0.5, 0)", "distance_to_the_next_conduction_band_eV": 0.0, "hole_mass_mₑ": 8.0, "hole_masses_by_direction_mₑ": {"along b": 5.8, "at 6° from a": 8.0, "at 6° from the normal to the ab plane": 13}, "hole_density_of_states_mass_mₑ": 18, "effective_density_of_valence_states_at_300_K_per_cm3": 1.9e+21, "valence_top_at": "near k = (0.27, 0.28, −0.23)", "distance_to_the_next_valence_band_eV": 0.0}, "structure": {"cell": {"a": 10.538, "b": 3.704, "c": 7.284, "beta": 103.29}, "sites": [["Sr", "2a", 0, 0, 0], ["V", "4i", 0.2357, 0, 0.6637], ["O", "4i", 0.0947, 0, 0.717], ["O", "4i", 0.2465, 0, 0.3983], ["O", "4i", 0.3529, 0, 0.8632]], "relaxed_in": "r²SCAN", "starting_structure": "a calculated one from the Open Quantum Materials Database"}, "ground_state": {"method": "r²SCAN", "program": "dft", "energy_above_hull_meV_per_atom": 18, "magnetic_order": "none"}, "notes_on_the_results": {"notes": ["Electrons, whose edge lies at the zone-boundary point k = (0.5, 0.5, 0): 5.76 mₑ along b, 17.5 at 22° from the normal to the ab plane and 80 at 8° from [10−1], with a harmonic mean of 12.3. Their density-of-states mass, with all bands and valleys, is 18.5 mₑ. At the edge's own wavevector, the next band lies 0.10 eV higher. Among the states within 0.1 eV of the edge, that vertical distance falls to zero.", "The remaining notes are on the crystal's structure and ground state.", "The crystal lies 18 meV per atom above another structure of this formula, a measured one (COD 1540209) in space group Pnma."], "on_the_method": {"known_error": "We have no test on bands as narrow as its electrons' and holes', whose masses depend strongly on the functional, and whose real carriers often hop as small polarons."}}, "run_times": {"this_property": ["r²SCAN single point with band energies, 3 runs (9 atoms, 72 k-points): from 6 s (bands at 1 k-point) to 13 s (bands at 111 k-points) on 4 vCPUs (AMD EPYC), summing to 29 s.", "r²SCAN single point with band energies, 3 runs (9 atoms, 72 k-points): from 7 s (bands at 320 k-points) to 10 s (bands at 296 k-points) on 16 vCPUs (AMD EPYC), summing to 25 s.", "BoltzTraP2, band interpolation and Boltzmann transport (9 atoms, 6 bands, 482 irreducible k-points): 13 s on 4 vCPUs (AMD EPYC).", "Together these used 9.5 vCPU-minutes."]}}